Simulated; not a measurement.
{"formula": "Rh2ZnAl", "space_group": "Pmma", "property": "relaxed structure and formation energy", "method": {"name": "r²SCAN", "program": "dft", "known_error": "On alloys and other crystals with few anions or none in our tests, it missed measured formation enthalpies by 0.05 eV per atom and volumes by 1.5% on average. Its competing phases and elements may have used any of our builds. Put on one zero, their energies agreed within 0.13 meV per atom in nine of ten, but about one magnetic run in fifty ended in another state."}, "notes": ["A learned potential took the relaxation's first steps, and DFT finished it. No distortion of lower symmetry was looked for, except any that an order of spins or orbitals brings, so the crystal may be unstable against one.", "The hull is built from a list of measured and predicted phases of these elements, in the same method. Most of those were relaxed by a learned potential and then loosely by DFT, which in a few left the potential's cell as it was.", "In our tests the cohesive energies of 22 transition metals missed by 0.4 eV per atom on average, and a compound carries its elements' errors in proportion.", "The states at the Fermi level are averaged over about 0.1 eV.", "A label such as Rh1 counts that element's sites, in the structure's order.", "The formation energy is relative to fcc Rh, hcp Zn and fcc Al."], "caution": "Some of these results are doubtful; see the notes after them.", "structure": {"cell": {"a": 4.22, "b": 2.976, "c": 8.418}, "sites": [["Rh", "2e", 0.25, 0, 0.1206], ["Rh", "2e", 0.25, 0, 0.6317], ["Zn", "2f", 0.25, 0.5, 0.3783], ["Al", "2f", 0.25, 0.5, 0.8736]], "relaxed_in": "r²SCAN", "before_relaxation": {"source": "a calculated one from the Alexandria database", "space_group": "Pmma", "cell": {"a": 4.267, "b": 3.003, "c": 8.511}, "sites": [["Rh", "2e", 0.25, 0, 0.1196], ["Rh", "2e", 0.25, 0, 0.6328], ["Zn", "2f", 0.25, 0.5, 0.3785], ["Al", "2f", 0.25, 0.5, 0.8735]]}}, "values": {"formation_energy_eV_per_atom": -0.859, "energy_above_hull_meV_per_atom": 6, "cohesive_energy_eV_per_atom": 4.85, "band_gap_eV": 0.0, "states_at_fermi_level_per_eV_per_atom": 0.28, "unenhanced_sommerfeld_coefficient_mJ_per_K2_per_mol_of_atoms": 0.66, "density_g_per_cm3": 9.37, "volume_Å3_per_atom": 13.22, "magnetic_order": "none", "dimensions_of_bonding": 3, "is_polar": false, "nearest_neighbours_Å": {"Rh–Al": 2.52, "Rh–Zn": 2.58}, "neighbours": {"Rh1": "6 Al (2 at 2.56 and 4 at 2.58 Å), 2 Zn at 2.63 Å and 6 Rh (2 at 2.93, 2 at 2.97 and 2 at 2.98 Å)", "Rh2": "2 Al at 2.52 Å, 6 Zn (4 at 2.58 and 2 at 2.60 Å) and 6 Rh (2 at 2.97, 2 at 2.98 and 2 at 3.06 Å)", "Zn": "8 Rh (4 at 2.58, 2 at 2.60 and 2 at 2.63 Å), 4 Zn (2 at 2.94 and 2 at 2.98 Å) and 2 Al at 2.99 Å", "Al": "8 Rh (2 at 2.52, 2 at 2.56 and 4 at 2.58 Å), 4 Al (2 at 2.98 and 2 at 3.00 Å) and 2 Zn at 2.99 Å"}, "lowest_mixture_of_other_formulas": [{"formula": "Rh3Zn2Al", "space_group": "Cmmm", "share_of_atoms": 0.5, "formation_energy_eV_per_atom": -0.726, "structure_is_from": "Alexandria"}, {"formula": "Rh3ZnAl2", "space_group": "P4/mmm", "share_of_atoms": 0.5, "formation_energy_eV_per_atom": -0.984, "structure_is_from": "OQMD"}], "energy_above_that_mixture_meV_per_atom": -4}, "notes_on_the_results": {"notes": ["The crystal lies 6 meV per atom above another structure of this formula, one from OQMD in space group P4/mmm. That structure has a formation energy of −0.865 eV per atom and 13.2 Å³ per atom, and is listed with 4 atoms in its primitive cell. On its own mesh of k-points, that structure's gap is zero in r²SCAN.", "No lower state came from starting with parallel spins."]}, "run_times": {"relaxation_and_ground_state": ["The learned potential PET-MAD, first guess at the structure, which DFT may not use (8 atoms): 10 s on 4 vCPUs (AMD EPYC).", "r²SCAN single point, 5 runs (8 atoms): from 8 s (288 k-points, light settings) to 19 s (288 k-points, spin-polarised, light settings) on 4 vCPUs (Intel Xeon), summing to 68 s.", "r²SCAN relaxation (8 atoms, 378 k-points, 5 steps): 6 s on 16 vCPUs (AMD EPYC).", "r²SCAN single point with band energies (8 atoms, 420 k-points, bands at 366 k-points): 4 s on 16 vCPUs (AMD EPYC).", "Together these used 7.9 vCPU-minutes."]}}